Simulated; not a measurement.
{"formula": "FeTe", "space_group": "Cmme", "property": "refractive index and optical absorption", "method": {"name": "r²SCAN+rVV10 by independent particles, moved to HSE06's gap, without excitons, local fields, phonons or spin–orbit coupling", "program": "dft", "known_error": "We have no test on magnets, and in our tests on 54 other crystals with direct gaps over 1.2 eV, it missed the refractive index measured below the gap by 3% on average."}, "notes": ["HSE06 can open a false gap in a magnetic chalcogenide, pnictide or intermetallic compound of V, Cr, Fe, Co or Ni that is really a metal, or make a real gap far too wide: in one of our tests three times the measured one.", "The onsets share the error of HSE06's gap. In our tests on 44 magnetic insulators of 3d metals, HSE06 missed the measured gap, mostly an edge of absorption, by 0.7 eV on average, and was usually too wide.", "The remaining notes are on the crystal's structure and ground state.", "In square sheets of Fe in tetrahedra, r²SCAN gives moments that are too large, and often a gap. Real crystals with such sheets are mostly metals, with smaller moments or, as in FeSe and LiFeAs, no magnetic order.", "r²SCAN+rVV10 can choose the wrong magnetic order, or give one to a crystal that really has none."], "caution": "Some of these results are doubtful; see the notes after them.", "structure": {"cell": {"a": 5.499, "b": 5.883, "c": 6.217}, "sites": [["Fe", "4a", 0.25, 0, 0], ["Te", "4g", 0, 0.25, 0.2675]], "relaxed_in": "r²SCAN+rVV10", "starting_structure": "a calculated one from the Materials Project"}, "values": {"refractive_index_at_long_wavelengths": 3.41, "electronic_permittivity": 11.6, "refractive_index_at_589_nm": 4.6, "refractive_index_at_589_nm_by_polarisation": {"along a": 5.71, "along b": 4.21, "along c": 3.8}, "birefringence_at_long_wavelengths": 0.642, "birefringence_at_589_nm": 1.905, "abbe_number": null, "onset_of_direct_absorption_at_1_per_μm_eV": 1.18, "onset_above_band_gap_eV": 0.08, "onset_of_direct_absorption_at_10_per_μm_eV": 1.87, "direct_absorption_at_589_nm_per_μm": 36, "efficiency_of_an_ideal_solar_cell_0.5_μm_thick_by_direct_absorption_percent": 29.0}, "ground_state": {"method": "r²SCAN+rVV10", "program": "dft", "energy_above_hull_meV_per_atom": 0, "magnetic_order": "antiferromagnetic"}, "notes_on_the_results": {"notes": ["Every transition is moved up by 0.64 eV, which makes the least direct gap 1.12 eV, as in HSE06. That is also its band gap, to within 0.02 eV.", "The transition across r²SCAN+rVV10's least direct gap is weak: its Kane energy 2|p|²/m is 0.06 eV, as a mean over polarisations (0.19 along a, 0.00 along b and 0.00 along c). No transition at that point up to 3.0 eV higher has a mean Kane energy of 1 eV.", "Some polarisation reaches 1 per μm at 1.13 eV, and at 1.44 eV all of them do, a spread of 0.31 eV. By axis, it is first reached at 1.13 eV along a, 1.44 eV along b and 1.39 eV along c.", "Up to 8 eV, the mean ε₂, smoothed, has peaks of 16 at 2.2 eV and 8.1 at 6.1 eV.", "Light of 589 nm lies above the direct gap, so the index there is the real part of a complex one, which we haven't tested and which can change fast with the wavelength. The mean index doesn't rise from 656 nm to 486, where it is 4.88 and 3.52, so it has no Abbe number.", "Sunlight (AM1.5G) offers 44.1 mA/cm² above the band gap of 1.11 eV, of which a film 500 nm thick on a mirror, with no reflection at its front, absorbs 38.8. With only the radiative loss of a perfect absorber with that gap, a film's efficiency would be 29.0%. That is as uncertain as the absorption near the edge.", "The shift exceeds the gap that it corrects, so the strength of the absorption near the edge is uncertain. Where that absorption is strong, the index is uncertain too, even at long wavelengths. In a magnet one shift for all transitions is crude, and those within an ion's own shell, which colour many such crystals, are missing. Local fields would lower the index and the absorption most for light polarised perpendicular to its layers. In our tests on four layered semiconductors, that index less the one within the layers was 0.2 to 0.6 too high, so a large birefringence may be half the real one, and a small one many times too small or of the wrong sign. If p, d or f levels of Te form a band edge, spin–orbit coupling mixes them, which can brighten a weak or forbidden transition, though not one that parity forbids, and can shrink the spread between polarisations.", "The remaining notes are on the crystal's structure and ground state.", "The crystal's relaxation began in space group P4/nmm with 4 atoms in the primitive cell, and didn't keep that symmetry.", "Only estimates put some other structures of this formula higher, so one may still be lower. They rest partly on a stored DFT result in the DFT code's r²SCAN, shifted by a fit to the scale of the DFT code's r²SCAN+rVV10, and partly on a structure that a learned potential relaxed, and DFT didn't."]}, "run_times": {"this_property": ["HSE06 single point with band energies (8 atoms, 32 k-points, bands at 3 k-points, spin-polarised): 86 s on 16 vCPUs (AMD EPYC).", "r²SCAN+rVV10 single point with independent-particle optics, 2 runs (8 atoms, 200 k-points, spin-polarised): 37 s (1 k-point for the optics, 31 empty bands) and 11 min (58 empty bands) on 4 vCPUs (AMD EPYC).", "Together these used 70 vCPU-minutes."]}}